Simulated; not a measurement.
{"formula": "CoCO3", "space_group": "R-3c", "property": "the elastic constants, and the bulk, shear and Young's moduli, in a hybrid", "method": {"name": "small strains in a hybrid, starting from the crystal as relaxed in r²SCANh", "program": "dft", "run_in": "r²SCANh", "as_run": ["The DFT code strained the relaxed crystal in r²SCANh. Its stresses aren't corrected for its coarse k-mesh, since r²SCAN may not hold this insulator's state."], "by_quantity": ["bulk modulus: r²SCANh, Hill's mean"], "in_general": "The crystal is strained slightly along each independent direction, in the hybrid that relaxed it and its own magnetic order. Each cell's atoms are relaxed on a coarse k-mesh, and r²SCAN's change of stress on a fine one corrects for that, except in a magnetic or correlated insulator, or where a strain nearly closes r²SCAN's gap. The moduli are Hill's means at 0 K. The DFT code relaxes the crystal and each strained cell's atoms, and gives the stresses. Our own scripts combine them and fit the constants."}, "notes": ["The DFT code strained the relaxed crystal in r²SCANh. Its stresses aren't corrected for its coarse k-mesh, since r²SCAN may not hold this insulator's state."], "structure": {"cell": {"a": 4.647, "c": 14.826}, "sites": [["Co", "6b", 0, 0, 0], ["C", "6a", 0, 0, 0.25], ["O", "18e", 0.2756, 0, 0.25]], "relaxed_in": "r²SCANh", "starting_structure": "a measured one from the Crystallography Open Database"}, "values": {"bulk_modulus_in_GPa": 138, "shear_modulus_in_GPa": 63, "Young's_modulus_in_GPa": 164}, "notes_on_the_results": {"notes": ["Elastic constants in GPa (atoms relaxed under strains of about 1%, x along a and y in the plane of a and b): C₁₁ = 274, C₁₂ = 118, C₁₃ = 86.2, C₃₃ = 166, C₄₄ = 56.2, C₁₄ = 17.9.", "A polycrystal, by Hill's mean: bulk modulus 138 GPa, shear modulus 63.1 GPa, Young's modulus 164 GPa, Poisson's ratio 0.30."]}, "run_times": {"this_calculation": ["r²SCANh relaxation in a fixed cell for the elastic constants, 5 runs (10 atoms, 4×4×4 k-mesh, spin-polarised): from 26 s (4 steps) to 52 s (5 steps) on 16 vCPUs, summing to 3.4 min."]}}